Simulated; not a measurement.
{"formula": "MgBe2Se3", "space_group": "Cc", "property": "surface energy and band edges", "of": {"face": "(3 3 -1)", "terminations": ["Se, with MgBe2Se at 0.15 Å beneath it as cut", "Se, with MgBe2Se at 0.19 Å beneath it as cut"]}, "method": {"name": "r²SCAN on a slab, with HSE06 for the band edges that are marked so", "program": "dft", "known_error": "In our tests on ten faces, ionisation energies were on average 0.4 eV off in HSE06 and 0.8 in r²SCAN, and up to 1.1 and 1.7 too low (MgO), and seven faces' affinities 0.3 and 0.4 eV off on average, and up to 0.9 and 1.2; the surface energy is untested."}, "notes": ["The band edges are the crystal's own, and leave out the face's states in the gap, which either side may hold.", "The cut breaks 6.4 Be–Se (2.23 to 2.30 Å) and 3.2 Mg–Se (2.54 to 2.55 Å) bonds per nm², for the two new faces together.", "The slab's two sides differ, so its energy and stress are their means, and any pair of numbers is in the order of the terminations.", "The slab is bare and stoichiometric. A learned potential (PET-OMat) chose its cut and starting positions, from which r²SCAN relaxed it, with its middle held. A reconstruction may have been missed.", "The remaining notes are on the crystal's structure and ground state.", "The gap in r²SCAN is typically 20 to 30% too narrow, by our tests."], "structure": {"cell": {"a": 6.624, "b": 11.589, "c": 6.565, "beta": 108.44}, "sites": [["Mg", "4a", 0, 0.0877, 0], ["Be", "4a", 0.0024, 0.4167, 0.9946], ["Be", "4a", 0.4961, 0.2431, 0.9937], ["Se", "4a", 0.3549, 0.3986, 0.0964], ["Se", "4a", 0.3594, 0.2315, 0.6274], ["Se", "4a", 0.4054, 0.0803, 0.1305]], "relaxed_in": "r²SCAN", "starting_structure": "a calculated one from the Alexandria database", "slab": {"atoms": 108, "thickness_A": 17.2, "surface_cell": {"a": 6.67, "b": 18.69, "gamma": 90.6}}}, "values": {"mean_surface_energy_J_per_m2": 0.5, "ionisation_energy_eV": [6.25, 6.22], "electron_affinity_eV": [3.08, 3.04], "ionisation_energy_hse06_eV": [6.55, 6.51], "electron_affinity_hse06_eV": [2.99, 2.96], "empty_surface_states_below_conduction_bottom_eV": 0.12, "mean_tensile_surface_stress_averaged_over_directions_N_per_m": 0.3, "outer_atoms_move_out_from_slab_middle_A": [{"Se": 0.08}, {"Se": {"least": 0.05, "greatest": 0.17}}]}, "ground_state": {"method": "r²SCAN", "program": "dft", "energy_above_hull_meV_per_atom": 51, "magnetic_order": "none"}, "run_times": {"this_property": ["The learned potential PET-OMat, first guess at the structure, which DFT may not use (12 atoms): 9 s on 4 vCPUs (AMD EPYC).", "The learned potential PET-OMat, screening and relaxations of candidate slabs, 4 runs (at most 128 atoms): from 45 s (1 face) to 5.2 min (14 faces) on 16 vCPUs (AMD EPYC), summing to 9.1 min.", "r²SCAN relaxation in a fixed cell, 4 runs (cell with vacuum, 4 steps): from 15 s (24 atoms, 9 k-points) to 75 s (108 atoms, 3 k-points) on 16 vCPUs (AMD EPYC), summing to 2.6 min.", "r²SCAN single point, 7 runs: from 12 s (24 atoms, 4 k-points, cell with vacuum) to 34 s (24 atoms, 16 k-points, cell with vacuum) on 4 vCPUs (AMD EPYC), summing to 2.5 min.", "r²SCAN single point, 12 runs: from 18 s (72 atoms, 2 k-points, cell with vacuum) to 9.7 min (144 atoms, 27 k-points, cell with vacuum) on 16 vCPUs (AMD EPYC), summing to 25 min.", "r²SCAN single point with band energies, 2 runs (cell with vacuum): 31 s (36 atoms, 16 k-points, bands at 20 k-points) and 3.3 min (108 atoms, 6 k-points, bands at 11 k-points) on 16 vCPUs (AMD EPYC).", "r²SCAN single point with band energies, 2 runs (12 atoms, bands at 1 k-point): 8 s (3×3×3 k-mesh) and 10 s (30 k-points) on 4 vCPUs (AMD EPYC).", "HSE06 single point with band energies (12 atoms, 3×3×3 k-mesh, bands at 2 k-points): 14 s on 16 vCPUs (AMD EPYC 9R45).", "HSE06 single point, 2 runs (cell with vacuum): 23 s (24 atoms, 4 k-points) and 1.9 min (72 atoms, 2 k-points) on 16 vCPUs (AMD EPYC).", "Together these used 12 vCPU-hours.", "These runs were for 5 cuts of its faces together."]}}